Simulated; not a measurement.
{"material": "amorphous Ge₄₁Se₅₉", "family": "infrared chalcogenide glasses", "design": {"base": "Ge", "second": "Se", "second_percent": 59, "third": null, "third_percent": 0, "fourth": null, "fourth_percent": 0}, "nominal_atomic_percent": {"Ge": 41.0, "Se": 59.0}, "method": "A learned potential (a NEP) cooled 6 melts of about 100 atoms (starting temperature 1200 K) at 0.7 K/ps, under 0.3 GPa, and another, PET-MAD, annealed them. r²SCAN+rVV10 then relaxed each glass's atoms and volume at 0 K. The melts were cooled under a load, which was chosen to bring six trial glasses near their measured densities. So fast a quench leaves more disorder than a real glass has, and the composition may really crystallise or unmix. VASP then calculated the cells in r²SCAN+rVV10 at one k-point, without spin. A cell counts as relaxed if no force is over 0.15 eV/Å. A learned potential proposes how the ions follow a strain or a field, and directions in which it slides are pinned. That can leave one cell's modulus a fifth too high. The moduli are Voigt's averages, an upper bound. Neighbours are counted within 0.4 Å of the sum of their covalent radii but not across four-membered rings, and their means are over the atoms. The mean bond length averages each kind of bond's median. The formation energy is from the elements' crystals and molecules, whose runs had their own cutoff and k-meshes, with no correction. The electrons' responses are plain r²SCAN's. The spectrum is of independent electrons on a finer mesh, with the empty bands raised by HSE06's shift. Tauc's line is fitted where α is 100,000 to 400,000 per cm. The index is at 1550 nm, from that spectrum alone. The index leaves out the defects' absorption, below the Tauc gap or under 0.25 eV in r²SCAN. A nearly gapless cell's index can be a fifth from the others'.", "check_against_measurements": {"summary": "Against measurements on chalcogenide films and glasses, this method's mean error, and its root-mean-square error in a change, were: density 3% low and 4% (32 cases, and 1 with no value); Young's modulus 14% low and 20% (32 cases); index 7% high and 11% (18 cases); dielectric constant κ 4% high and 24% (8 cases, and 2 with no value); Tauc gap 22% low and 29% (27 cases). Over amorphous materials of all sorts, they were 1% high and 2% for 50 bond lengths, and 1% high and 13% for 53 coordination numbers. Between like materials the Tauc gap did no better than predicting no change. There were too few cases to judge dielectric constant κ. No formation energy or thermal conductivity was compared.", "properties": {"density": {"bar": "met", "least_change_taken_as_resolved": "10%"}, "Young's modulus": {"bar": "missed, with an error in a change of 20%, against a bar of 13% and 44% for predicting no change", "least_change_taken_as_resolved": "22%"}, "refractive index": {"bar": "missed, with an error in a change of 11%, against a bar of 3.5% and 22% for predicting no change", "least_change_taken_as_resolved": "13%"}, "mean bond length": {"bar": "missed, with an error in a change of 2.7% among films, against a bar of 2% and 22% for predicting no change", "least_change_taken_as_resolved": "4%"}, "mean coordination number": {"bar": "missed, with an error in a change of 13% (15% among films), against a bar of 10% and 69% for predicting no change", "least_change_taken_as_resolved": "17%"}}, "failed": {"Tauc gap, between like materials": "an error in a change of 29%, against a bar of 9% and 24% for predicting no change"}}, "remarks": ["Tauc's line is fitted to the cells' mean r²SCAN spectrum of independent electrons, raised by that much, where α is 100,000 to 400,000 cm⁻¹."], "density_g_per_cm3": {"mean": 4.482, "standard_error": 0.02, "cells": 6}, "youngs_modulus_gpa": {"mean": 21.218, "standard_error": 0.813, "cells": 6}, "refractive_index": {"mean": 2.873, "standard_error": 0.02, "cells": 4}, "static_dielectric_constant": {"mean": 13.565, "standard_error": 0.401, "cells": 4}, "tauc_gap_ev": {"mean": 1.258, "standard_error": 0.059, "cells": 4}, "mean_coordination": {"mean": 2.79, "standard_error": 0.007, "cells": 6}, "mean_bond_length_angstrom": {"mean": 2.423, "standard_error": 0.004, "cells": 6}, "formation_energy_ev_per_atom": {"mean": -0.171, "standard_error": 0.001, "cells": 6}, "reuss_lower_bound_on_youngs_modulus_gpa": 18.939, "neighbours": {"Ge": {"Ge": {"number": 0.301, "median_distance_angstrom": 2.56}, "Se": {"number": 3.252, "median_distance_angstrom": 2.416}}, "Se": {"Ge": {"number": 2.26, "median_distance_angstrom": 2.416}}}, "spectrum": {"note": "Near and below the gap it includes the defect states that so fast a quench leaves.", "photon_energy_ev": [0.3, 0.8, 1.3, 1.8, 2.3, 2.8, 3.3, 3.8, 4.3], "epsilon_2": [0.0, 0.0, 0.111, 1.691, 3.875, 5.246, 7.055, 8.292, 9.398]}, "notes_on_the_results": {"remarks": ["HSE06's highest filled and lowest empty levels at Γ, which may be a defect's, lie 1.26, 1.44, 1.59, 1.44 eV apart in the cells. It puts the six levels on each side of the gap 0.47 eV further apart, on average, than r²SCAN does.", "The cells' own indices are 2.912, 2.895, 2.821, 2.865, and those cells' mean density is 4.507 g/cm³."]}, "run_times": ["melt and quench on a learned NEP in LAMMPS, and an anneal on PET-MAD-S 1.6, 6 runs (100 atoms): 1,104 to 1,152 s each on 4 vCPUs (AMD EPYC).", "r²SCAN+rVV10 relaxation in VASP, 6 runs (100 atoms): 402 to 2,076 s each on 16 vCPUs (AMD EPYC, Intel Xeon).", "r²SCAN response to a field in VASP, 4 runs (100 atoms): 1,313 to 1,705 s each on 16 vCPUs (AMD EPYC).", "r²SCAN+rVV10 force constants in VASP, 4 runs (100 atoms): 468 to 787 s each on 16 vCPUs (AMD EPYC).", "r²SCAN+rVV10 elastic constants in VASP, 6 runs (100 atoms): 638 to 1,880 s each on 16 vCPUs (AMD EPYC, Intel Xeon).", "HSE06 levels in VASP, 4 runs (100 atoms): 142 to 211 s each on 16 vCPUs (AMD EPYC).", "r²SCAN optical spectrum in VASP, 4 runs (100 atoms): 346 to 645 s each on 16 vCPUs (AMD EPYC, Intel Xeon)."]}